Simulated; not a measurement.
{"formula": "LiH", "space_group": "Fm-3m", "property": "a structure, formation energy and energy above competing phases from up to four learned potentials", "method": {"name": "a look by learned potentials, starting from the crystal as relaxed in r²SCAN", "program": "UPET 0.3.1; MACE 0.3.16; ASE 3.30", "run_in": "the learned potential PET-MAD", "as_run": ["Learned potentials relaxed the crystal again, with its symmetry kept, so the structure and all values here come from their relaxations and not from DFT's. They give no moments and no gap. This is PET-MAD's structure."], "in_general": "Up to four learned potentials, and not DFT, relax the crystal, its elements and its likeliest competing phases: PET-MAD 1.6 and PET-OMATPES, which learned r²SCAN, and PET-OMat and MACE-MPA-0, which learned PBE. The first that suits it gives the values. None has dispersion or tells magnetic orders apart. For nine in ten dense, nonmagnetic crystals, volume was within 1% of r²SCAN's, and energy above competing phases within 25 meV per atom. ASE relaxes each structure, and our own scripts compare their energies. A gas is taken as a solid, with a fixed correction to r²SCAN's gas in the potentials that learned that functional."}, "notes": ["potential | learned from | space group | volume (Å³ per atom) | formation energy (eV per atom) | height above the lowest mixture (meV per atom)", "Fixed settings of the potentials' relaxations of a crystal and its competing phases, unless a run says otherwise: BFGS moves the atoms and the cell together, in steps of up to 0.15 Å, until the forces are under 0.003 eV/Å or ten energies in a row lie within 0.04 meV per atom. It stops after 300 steps, or fewer in a cell of over 20 atoms, and has then settled only if its energy moved by under 2 meV per atom in the last fifth of those steps."], "values": {"volume_in_a_learned_potential_at_its_own_relaxed_structure_in_Å³_per_atom": 8.04, "formation_energy_in_a_learned_potential_at_its_own_relaxed_structures_in_eV_per_atom": -0.473, "energy_above_competing_phases_in_a_learned_potential_at_its_own_relaxed_structures_in_meV_per_atom": -144}, "structure": {"cell": {"a": 4.006}, "sites": [["Li", "4a", 0, 0, 0], ["H", "4b", 0.5, 0.5, 0.5]], "relaxed_in": "r²SCAN", "starting_structure": "a measured one, of the deuterated compound, from the Crystallography Open Database"}, "notes_on_the_results": {"notes": ["Learned potentials relaxed the crystal again, with its symmetry kept, so the structure and all values here come from their relaxations and not from DFT's. They give no moments and no gap. This is PET-MAD's structure.", "Relaxed LiH: space group Fm-3m, 2 atoms in the primitive cell, 8.04 Å³ per atom, 0.82 g/cm³", "{\"group\": \"Fm-3m\", \"cell\": {\"a\": 4.006}, \"sites\": [[\"Li\", \"4a\", 0, 0, 0], [\"H\", \"4b\", 0.5, 0.5, 0.5]]}", "Neighbours: Li has 6 H at 2.00 Å [LiH₆ octahedron]. H has 6 Li at 2.00 Å. The shortest Li–Li distance is 2.83 Å.", "PET-MAD | r²SCAN | Fm-3m | 8.04 | −0.473 | −144", "PET-OMATPES | r²SCAN | Fm-3m | 7.81 | −0.487 | −131", "PET-OMat | PBE | Fm-3m | 7.98 | −0.416 | −109", "MACE-MPA-0 | PBE | Fm-3m | 7.98 | −0.409 | −106", "Each potential's energies are on its own scale. It relaxed the elements too, and the listed phase that was likeliest to compete: one compound of another formula. In PET-MAD the energy above these competing phases is −144 meV per atom, which is the height above the mixture.", "In each potential, the lowest mixture is 92% Li₆H₅ (from Alexandria, space group C2/m) and 8% elemental H (based on a solid in space group Cmce), by atoms.", "Relaxing the crystal took 0 steps in PET-MAD, 3 steps in PET-OMATPES, 2 steps in PET-OMat and 2 steps in MACE-MPA-0."]}, "run_times": {"this_calculation": ["The learned potentials MACE-MPA-0, PET-MAD, PET-OMat and PET-OMATPES, relaxation in each, 5 runs: from 17 s (2 atoms) to 32 s (11 atoms) on 4 vCPUs (AMD EPYC), summing to 1.8 min."]}}